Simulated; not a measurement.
{"formula": "Ba3Mg2Au4Ga2", "space_group": "P-3m1", "property": "orbital make-up of the electronic states", "method": {"name": "r²SCAN, with Löwdin's projections of the states", "program": "our DFT code", "known_error": "In our tests on 61 crystals, our DFT code and VASP agreed within 0.05 eV on a centre and 1 point on a share nine times in ten, but another choice of orbitals often changes a share by 10 to 60% of itself, and typically moves a centre by 0.1 eV, or by 0.3 for an early metal's d and 0.7 for a metal's p."}, "notes": ["Our DFT code projects the states on free atoms' orbitals, made orthogonal by Löwdin's method, and our own script averages over energy, so counts and shares are approximate.", "A shell's centre is the mean energy of the middle 80% of its filled states, over all its element's atoms, and its marks are the means around their 10% and 90% points. Its count includes its share of the bonds, so a formally empty shell has one too.", "Energies are from the Fermi level, and states are counted down to −12 eV, or −17 for Ba 5p, Ga 4s and Ga 4p. A shell may have gaps between its marks, so its centre is a mean and needn't be a level. Weight in a distant band can pull a mark far out, and the centre too.", "Densities of states are of both spins, and are converged to about 5%, except beside narrow peaks and in dips. Those at the Fermi level are averaged over about 0.1 eV, so beside a steep edge they take in its tail.", "The rest of the states lies in shells that aren't named, such as most elements' outer s, or in no orbital, as between the atoms. Most metals' empty p shells aren't projected on, so their neighbours' counts and shares take in part of that weight.", "The empty d shell of Ba is projected on for the shares, and not for the counts.", "The d shell of Ba is wide enough to take in part of the neighbours' states, so its weight at the Fermi level can be too high.", "These states are calculated without spin–orbit coupling, which would split Au 5d and Ba 5p."], "caution": "The crystal's structure or ground state is in some doubt; see the notes after the results.", "structure": {"cell": {"a": 4.59, "c": 16.993}, "sites": [["Ba", "1a", 0, 0, 0], ["Ba", "2c", 0, 0, 0.2737], ["Mg", "2d", "1/3", "2/3", 0.443], ["Au", "2d", "1/3", "2/3", 0.1375], ["Au", "2d", "1/3", "2/3", 0.6019], ["Ga", "2d", "1/3", "2/3", 0.8626]], "relaxed_in": "r²SCAN", "starting_structure": "a calculated one from the Alexandria database"}, "values": {"filled_shells": {"Ba 5p": {"electrons_per_atom": 6.0, "centre_eV": -13.86, "lower_mark_eV": -14.0, "upper_mark_eV": -13.6}, "Au 5d": {"electrons_per_atom": 9.8, "centre_eV": -4.83, "lower_mark_eV": -5.3, "upper_mark_eV": -4.4}, "Ga 4s": {"electrons_per_atom": 1.6, "centre_eV": -6.06, "lower_mark_eV": -7.7, "upper_mark_eV": -2.0}, "Ga 4p": {"electrons_per_atom": 2.7, "centre_eV": -2.07, "lower_mark_eV": -6.4, "upper_mark_eV": -0.2}}, "states_at_the_fermi_level_per_eV_per_atom": 0.6, "mean_states_per_eV_per_atom_in_ranges_from_the_fermi_level": {"−1.5 to 0 eV": 0.46, "−0.3 to 0 eV": 0.5, "0 to 0.3 eV": 0.77, "0 to 1.5 eV": 0.66}, "shares_at_the_fermi_level_percent": {"Ga 4p": 41, "Ba 5d": 30, "Au 5d": 5, "Ga 4s": 1, "the rest": 24}, "states_at_the_fermi_level_per_eV_per_atom_of_its_element": {"Ba 5d": 0.65, "Au 5d": 0.077, "Ga 4s": 0.044, "Ga 4p": 1.35}}, "ground_state": {"method": "r²SCAN", "program": "our DFT code", "energy_above_hull_meV_per_atom": 91, "magnetic_order": "none", "kind_of_order_is_decided_in_this_method": false}, "notes_on_the_results": {"notes": ["Within 1.5 eV of the Fermi level the density of states, per eV and atom and averaged over about 0.1 eV, is highest (0.81) at +0.80 eV. Within 1.5 eV of the Fermi level it is lowest (0.26) at the lower end of that range.", "The remaining notes are on the crystal's structure and ground state.", "The magnetic order is undecided, since the lowest states are too close to rank with confidence."]}, "run_times": {"this_property": ["Our DFT code, r²SCAN single point with density of states, 2 runs (11 atoms, 243 k-points, 1,156-point k-mesh for the density of states): 25 to 39 s each on 16 vCPUs.", "Of these, the runs added for the analysis of the shells (methods run: r²SCAN) used 10 vCPU-minutes.", "Of these, the runs added for the analysis of the Fermi level (methods run: r²SCAN) used 6.7 vCPU-minutes.", "A calculation may also rest on runs that weren't added for it."]}}